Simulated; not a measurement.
{"fragment": "Co(CO)3", "formula": "CoC3O3", "covered_by": "Co*, 3 in the cell, or 2.7 a nm²", "face": "CoSi₂(111)", "about": "Part of a network of reactions for the thermal atomic layer deposition of CoSi2 on itself. The slab was cut from the crystal at rev-vdW-DF2's lattice (a = 5.349 Å), and is 10.7 Å thick, with its lowest 50% of atoms held and Si outermost. In rev-vdW-DF2 it had the lowest surface energy of 18 endings of 9 low-index faces that aren't polar, each in its smallest cell, at chemical potentials midway between those of the film's equilibria with its two neighbouring solids. In rev-vdW-DF2's tests of this slab with Cl, CO and an adatom, a finer k-mesh than the energies' moved an energy of adsorption by up to 0.02 eV (1.6%), a wider cell (where the site was the same) by 0.01 eV (1.2%), and more held layers by 0.09 eV (7.5%), where the percentages are of those energies' mean size.", "method": "Plane-wave PAW DFT in our DFT code. rev-vdW-DF2 made the structures and vibrations, from starts that learned potentials proposed, and r²SCAN+rVV10, optB88-vdW and RPBE are single points on those structures. optB88-vdW is close kin to rev-vdW-DF2, so their agreement shows little. RPBE has no dispersion, so it binds large fragments too weakly, to the slab and to each other. A star marks what is adsorbed. Energies are electronic, with no zero-point energy unless they say so. PET-MAD ran with D3 dispersion. The slab is Co36Si72, with its lowest 54 atoms held, in a cell of 1.12 nm² by 27.5 Å, with a dipole correction. Its k-mesh is 2×2 shifted for structures and 3×3 shifted for energies, which are extrapolated from a Gaussian smearing of 0.2 eV. Each energy had a search for lower electronic states. rev-vdW-DF2's also tested for a magnet, and the other methods have spin only where it found one. But r²SCAN+rVV10, which favours magnets, was tried with spin on this layer in any case. In a bond or a structure the slab's atoms are marked (s) and the layer's (l), and z is from the slab's highest atom under the layer alone. Atoms count as bonded within 1.22 times the sum of their covalent radii plus 0.1 Å, and hollows of different stacking aren't told apart. Wavenumbers are with the slab held still, so by the reduced mass the stretch of a bond to one of its atoms is too low, by up to about half where that atom is much the lighter. The layer is held still too, so the stretch of a heavy atom's bond to one of its light atoms can be several times too low. The layer serves as the surface. Its atoms stay near their places in the lowest arrangement found in which all touch the slab, and none of the slab's moves by over about 1.8 Å. Each energy is taken against that layer alone. Whatever the equation names is added to the whole layer. Whether such a layer would form, or last at a process's temperature, isn't tested here.", "the_layer_alone_in_rev-vdW-DF2": {"copies_by_their_bonds": {"Co to 3 Co and 4 Si": 3}}, "known_errors": ["Against 9 binding energies of H, O and small molecules on Ru, Rh and Ir, derived from measurements, the mean absolute error was 0.33 eV (29% of the mean size) in rev-vdW-DF2, 0.49 (43%) in r²SCAN+rVV10, 0.33 (29%) in optB88-vdW and 0.29 (25%) in RPBE. In rev-vdW-DF2, all of them were too strong. RPBE's error is mostly that of NH₃ and two alkanes, which it binds too weakly or not at all. In rev-vdW-DF2, 7 differences between them of over 0.2 eV (0.61 on average) were 25% off, and 100% had the right sign. So rev-vdW-DF2 missed our pass mark (0.2 eV and 25%, with differences under 50% off and 85% right in sign). Trends between faces are barely tested. No measured case had a halogen, a precursor or a large ligand, or was on Mo or a compound.", "In all 26 whole reactions that were checked against tabulated enthalpies (of metal halides, carbonyls and RuO₄), all four methods put the way from the gaseous precursor to the film too far uphill, by a mean 1.6 to 1.9 eV a molecule (47% to 57% of the mean size). Their spread doesn't show this error, and how it's shared among the steps is unknown.", "That check is of clean faces. Among spectators only two values were checked, water's binding among O on Ru and CO's barrier to burning among O on Rh (with 0.44 of a layer, against the measured 0.5), and the mean absolute error was 0.18 eV (20% of the mean size) in rev-vdW-DF2, 0.33 (37%) in r²SCAN+rVV10, 0.18 (21%) in optB88-vdW and 0.27 (30%) in RPBE. These are too few for a pass.", "A lower arrangement may exist. A fragment that is no step's reactant has seldom had such a start.", "Of 161 random states and tops on covered faces, a search twice as long from another seed found one lower by over 0.1 eV for 29 (18%), by 1.12 eV at most, and only a higher one for 25. It found one for 1 of the 2 that had none.", "In 14 random cases with no spin in the narrower cells, VASP's r²SCAN+rVV10 gave the saddles' heights over their two ends within 0.008 eV of this program's on average (1.0% of their mean size), and 0.04 eV at worst."], "search": "The learned potential PET-MAD relaxed 112 starts, and then 96 changes to the lowest. Another learned potential relaxed the lowest again, with more starts. DFT relaxed 3 of the proposed structures.", "reaction": "Co(solid) + 3 CH4(g) + 3 H2O(g) → Co(CO)3* + 9 H2(g)", "its_energy_eV": {"covered": {"rev-vdW-DF2": 3.14, "r²SCAN+rVV10": 4.52, "optB88-vdW": 2.9, "RPBE": 4.2, "range": "1.62 eV, 44% of their mean size (1.62 eV without RPBE)", "signs": "agree"}}, "in_rev-vdW-DF2": {"bonded": "Co to 3 Co and 1 Si; C to 1 Co (×3)", "bonds_to_the_slab_Å": {"Co1–Si(s)": [2.15], "Co1–Co(l)": [2.52, 2.52, 2.52], "C2–Co(l)": [1.82], "C4–Co(l)": [1.82], "C6–Co(l)": [1.82]}, "own_bonds_Å": {"Co1–C2": 1.99, "C2–O3": 1.17, "Co1–C4": 1.99, "C4–O5": 1.17, "Co1–C6": 1.99, "C6–O7": 1.17}, "bader_charge_e": -0.79, "bader_charges_e": {"Co1": 0.27, "C2": 0.71, "O3": -1.06, "C4": 0.71, "O5": -1.06, "C6": 0.71, "O7": -1.06}, "work_function_eV": {"the_layer_alone": 4.92, "with_it": 5.92}, "wavenumbers_cm-1": "49 56 57 103 104 144 200 201 256 272 273 346 392 392 396 396 401 407 1839 1840 1883", "moment_of_the_cell_μB": {"the_layer_alone": 2.09, "with_it": 0}, "structure_Å": "Co1 0.00 0.00 1.58; C2 -0.02 1.92 2.10; O3 -0.04 2.22 3.24; C4 -1.66 -0.98 2.10; O5 -1.91 -1.14 3.24; C6 1.67 -0.94 2.11; O7 1.94 -1.08 3.24; Si(s) 0.00 0.00 -0.57; Co(l) -1.88 -1.09 0.31; Co(l) 0.00 2.18 0.30; Co(l) 1.88 -1.09 0.30"}, "notes": ["So that value says nothing of the layer's effect, and isn't given."], "doubts": ["Some of these results are doubtful; see the notes after them."], "notes_on_the_results": {"doubts": ["The layer alone has a moment in r²SCAN+rVV10 that differs from rev-vdW-DF2's by over 2 μB, so that energy may include the slab's own magnetism."]}, "run_times": ["a search for a fragment's layers with the learned potential PET-MAD (134 atoms): 1,951 s on 16 vCPUs (AMD EPYC).", "anneals by molecular dynamics, and relaxations with a learned potential, and not DFT (111 atoms): 130 s on one shared H100.", "relaxations with a learned potential, and not DFT, 2 runs (111 to 118 atoms): 1 to 43 s each on one shared H100.", "rev-vdW-DF2 relaxation of a slab in our DFT code, 7 runs (111 to 118 atoms): 163 to 692 s each on 16 vCPUs (AMD EPYC, Intel Xeon).", "rev-vdW-DF2 single point on a slab in our DFT code, with a search for lower electronic states (111 atoms): 543 s on 32 vCPUs (AMD EPYC).", "a search for a fragment's poses with the learned potential PET-MAD (118 atoms): 1,697 s on 16 vCPUs (Intel Xeon).", "r²SCAN+rVV10 single point on a slab in our DFT code, with a search for lower electronic states, 2 runs (111 to 118 atoms): 398 to 681 s each on 32 vCPUs (AMD EPYC, Intel Xeon).", "optB88-vdW single point on a slab in our DFT code, with a search for lower electronic states (111 atoms): 260 s on 32 vCPUs (AMD EPYC).", "RPBE single point on a slab in our DFT code, with a search for lower electronic states (111 atoms): 142 s on 32 vCPUs (AMD EPYC).", "rev-vdW-DF2 single point on a slab in our DFT code, with a search for lower electronic states, 2 runs (111 to 118 atoms): 473 to 697 s each on 16 vCPUs (AMD EPYC, Intel Xeon).", "rev-vdW-DF2 force constants of an adsorbate by finite differences in our DFT code, 2 runs (118 atoms): 322 to 939 s each on 16 vCPUs (AMD EPYC, Intel Xeon).", "r²SCAN+rVV10 single point on a slab in our DFT code, with a search for lower electronic states (118 atoms): 232 s on 16 vCPUs (AMD EPYC).", "optB88-vdW single point on a slab in our DFT code, with a search for lower electronic states (118 atoms): 63 s on 16 vCPUs (AMD EPYC).", "RPBE single point on a slab in our DFT code, with a search for lower electronic states (118 atoms): 47 s on 16 vCPUs (AMD EPYC)."]}